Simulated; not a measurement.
{"formula": "HgInZrI6", "space_group": "P312", "property": "band gap", "method": {"name": "HSE06, without phonons or spin–orbit coupling, but for the values that name the coupling", "program": "dft", "known_error": "We have no test on such magnets, and in our tests on 44 magnetic insulators of 3d metals HSE06 missed the measured gap by 0.7 eV on average."}, "notes": ["Whether the gap is direct is judged in the zone of the magnetic cell, which is twice as large as the crystal's primitive cell and folds its bands.", "That is with the moments along c, and is only an estimate, since a magnet's band edges may be other states in the two methods.", "The remaining notes are on the crystal's structure and ground state.", "r²SCAN+rVV10 can choose the wrong magnetic order, or give one to a crystal that really has none."], "caution": "The crystal's structure or ground state is in some doubt; see the notes after the results.", "values": {"band_gap_eV": 0.47, "gap_type": "indirect", "least_direct_gap_eV": 0.56, "band_gap_with_spin_orbit_eV": 0.42, "sizes_of_the_largest_moments_within_atomic_spheres_μB": {"In": 0.24, "Zr": 0.2}}, "structure": {"cell": {"a": 7.534, "c": 8.065}, "sites": [["Hg", "1a", 0, 0, 0], ["In", "1d", "1/3", "2/3", 0.5], ["Zr", "1f", "2/3", "1/3", 0.5], ["I", "6l", 0.3669, 0.0148, 0.7099]], "relaxed_in": "r²SCAN+rVV10", "starting_structure": "a calculated one from the Alexandria database"}, "ground_state": {"method": "r²SCAN+rVV10", "program": "dft", "energy_above_hull_meV_per_atom": 105, "band_gap_eV": 0.21, "band_gap_with_spin_orbit_eV": 0.15, "magnetic_order": "antiferromagnetic", "kind_of_order_is_decided_in_this_method": false}, "notes_on_the_results": {"notes": ["The gap with spin–orbit coupling is HSE06's, less the 0.05 eV that the coupling takes from the gap in r²SCAN+rVV10 on this structure.", "The coupling changes the ground state's gap by at most a third, and on average narrows its direct gaps by under a third of the least one, so the bands are taken not to be inverted by it.", "The remaining notes are on the crystal's structure and ground state.", "The crystal's strongest bonds, judged by their lengths, formed layers before its relaxation, and now form a three-dimensional network.", "The magnetic order is undecided, since the lowest states are too close to rank with confidence.", "The gap depends on the order: in r²SCAN+rVV10 and on the same k-points, another state, with a net moment of 1.0 μB per formula unit, has no gap.", "The ground state's band edges weren't searched for again with spin–orbit coupling, so its gap with that may be too wide."]}, "run_times": {"this_property": ["HSE06 single point with band energies, 2 runs (18 atoms, 12 k-points, spin-polarised): 74 s (bands at 5 k-points) and 1.9 min (bands at 3 k-points) on 32 vCPUs."]}}